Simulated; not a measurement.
{"formula": "Zn2MnN3", "space_group": "Cmc2_1", "property": "relaxed structure and formation energy", "method": {"name": "r²SCAN", "program": "dft", "known_error": "On compounds other than oxides and halides in our tests, it missed measured formation enthalpies by 0.06 eV per atom and volumes by 1.6% on average. Its competing phases and elements may have used any of our builds. Put on one zero, their energies agreed within 0.13 meV per atom in nine of ten, but about one magnetic run in fifty ended in another state."}, "notes": ["A learned potential took the relaxation's first steps, and DFT finished it. No distortion of lower symmetry was looked for, except any that an order of spins or orbitals brings, so the crystal may be unstable against one.", "The hull is built from a list of measured and predicted phases of these elements, in the same method. Most of those were relaxed by a learned potential and then loosely by DFT, which in a few left the potential's cell as it was.", "In our tests the cohesive energies of 22 transition metals missed by 0.4 eV per atom on average, and a compound carries its elements' errors in proportion.", "A label such as N1 counts that element's sites, in the structure's order.", "The formation energy is relative to hcp Zn, antiferromagnetic δ-Mn (lower in r²SCAN than its usual form) and N₂ molecules.", "Our list of phases has no other structure of this formula, so none was compared.", "The relaxed crystal is itself among the listed phases, one from the Materials Project.", "Its gap is called direct or indirect in the zone of the magnetic cell, which is twice as large as the crystal's primitive cell and folds its bands.", "r²SCAN can choose the wrong magnetic order, or give one to a crystal that really has none."], "caution": "Some of these results are doubtful; see the notes after them.", "values": {"formation_energy_eV_per_atom": -0.174, "energy_above_hull_meV_per_atom": 40, "cohesive_energy_eV_per_atom": 3.6, "band_gap_eV": 0.44, "gap_is_direct": false, "least_direct_gap_eV": 0.51, "density_g_per_cm3": 5.64, "volume_Å3_per_atom": 11.18, "magnetic_order": "antiferromagnetic", "kind_of_order_is_decided_in_this_method": true, "net_moment_μB_per_formula_unit": 0.0, "dimensions_of_bonding": 3, "is_polar": true, "nearest_neighbours_Å": {"Mn–N": 1.74, "Zn–N": 2.0}, "neighbours": {"Zn": "4 N (2 at 2.00, 1 at 2.02 and 1 at 2.05 Å) [ZnN₄ tetrahedron]", "Mn": "4 N (2 at 1.74, 1 at 1.83 and 1 at 1.84 Å) [MnN₄ tetrahedron]", "N1": "2 Mn at 1.83 and 1.84 Å (119° apart) and 2 Zn at 2.05 Å", "N2": "1 Mn at 1.74 Å and 3 Zn (2 at 2.00 and 1 at 2.02 Å)"}, "shortest_distances_of_other_pairs_Å": {"Zn–Mn": 3.1, "Zn–Zn": 3.11, "Mn–Mn": 3.16}, "lowest_mixture_of_other_formulas": [{"formula": "Zn3N2", "space_group": "Ia-3", "share_of_atoms": 0.556, "formation_energy_eV_per_atom": -0.029, "structure_is_from": "the Materials Project"}, {"formula": "MnN", "space_group": "Fm-3m", "share_of_atoms": 0.333, "formation_energy_eV_per_atom": -0.587, "structure_is_from": "the Materials Project"}, {"formula": "N2", "space_group": "Pa-3", "share_of_atoms": 0.111, "formation_energy_eV_per_atom": -0.016, "structure_is_from": "the Materials Project"}], "energy_above_that_mixture_meV_per_atom": 40}, "structure": {"cell": {"a": 9.449, "b": 5.494, "c": 5.17}, "sites": [["Zn", "8b", 0.1647, 0.1677, 0], ["Mn", "4a", 0, 0.3343, 0.4875], ["N", "4a", 0, 0.3613, 0.8431], ["N", "8b", 0.1522, 0.1814, 0.3894]], "relaxed_in": "r²SCAN", "before_relaxation": {"source": "a calculated one from the Alexandria database", "space_group": "Cmc2_1", "cell": {"a": 9.574, "b": 5.543, "c": 5.233}, "sites": [["Zn", "8b", 0.1647, 0.167, 0], ["Mn", "4a", 0, 0.3361, 0.4882], ["N", "4a", 0, 0.3616, 0.8414], ["N", "8b", 0.1519, 0.1831, 0.3888]]}}, "notes_on_the_results": {"notes": ["Through its 4 N, Zn shares corners with 7 Zn (Zn–N–Zn 99 to 105°) and 5 Mn. Through its 4 N, Mn shares corners with 10 Zn and 2 Mn (Mn–N–Mn 119°).", "Without a U, the gap in r²SCAN of a compound with moments on an open d shell can be several times too narrow."]}, "run_times": {"relaxation_and_ground_state": ["The learned potential PET-OMat, first guess at the structure, which DFT may not use (12 atoms): 7 s on 4 vCPUs (AMD EPYC).", "r²SCAN single point, 2 runs (12 atoms): 14 s (72 k-points, spin-polarised) and 15 s (360 k-points, light settings) on 4 vCPUs (AMD EPYC).", "r²SCAN single point, 20 runs (spin-polarised): from 5 s (12 atoms, 360 k-points, light settings) to 49 s (24 atoms, 336 k-points) on 16 vCPUs (AMD EPYC), summing to 6.0 min.", "r²SCAN relaxation, 2 runs (spin-polarised, 5 steps): 16 s (12 atoms, 288 k-points) and 28 s (24 atoms, 64 k-points) on 16 vCPUs.", "r²SCAN single point with band energies, 3 runs (24 atoms, 336 k-points, spin-polarised): from 49 s (bands at 16 k-points) to 74 s (bands at 150 k-points) on 16 vCPUs (AMD EPYC), summing to 2.9 min.", "Together these used 2.6 vCPU-hours."]}}